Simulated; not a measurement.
{"formula": "Ca2Au4Al3", "space_group": "Cmce", "property": "relaxed structure and formation energy", "method": {"name": "r²SCAN", "program": "our DFT code", "known_error": "On alloys and other crystals with few anions or none in our tests, it missed measured formation enthalpies by 0.05 eV per atom and volumes by 1.5% on average. Its competing phases and elements may have used any of our builds. Put on one zero, their energies agreed within 0.13 meV per atom in nine of ten, but about one magnetic run in fifty ended in another state."}, "notes": ["A learned potential took the relaxation's first steps, and DFT finished it. No distortion of lower symmetry was looked for, except any that an order of spins or orbitals brings, so the crystal may be unstable against one.", "The values with spin–orbit coupling rest on a further run, with no atom moved. All the others leave it out. In our tests on six compounds, our DFT code and VASP differed by 0.01 eV per atom on average in the coupling's effect on the formation energy.", "The hull is built from a list of measured and predicted phases of these elements, in the same method. Most of those were relaxed by a learned potential and then loosely by DFT, which in a few left the potential's cell as it was.", "In our tests the cohesive energies of 22 transition metals missed by 0.4 eV per atom on average, and a compound carries its elements' errors in proportion.", "The states at the Fermi level are averaged over about 0.1 eV.", "A label such as Au1 counts that element's sites, in the structure's order.", "The formation energy is relative to fcc Ca, fcc Au and fcc Al.", "Our list of phases has no other structure of this formula, so none was compared."], "values": {"formation_energy_eV_per_atom": -0.688, "energy_above_hull_meV_per_atom": 25, "cohesive_energy_eV_per_atom": 3.87, "band_gap_eV": 0.0, "states_at_fermi_level_per_eV_per_atom": 0.36, "unenhanced_sommerfeld_coefficient_mJ_per_K2_per_mol_of_atoms": 0.85, "density_g_per_cm3": 8.98, "volume_Å3_per_atom": 19.5, "magnetic_order": "none", "formation_energy_with_spin_orbit_eV_per_atom": -0.713, "band_gap_with_spin_orbit_eV": 0.0, "states_at_fermi_level_with_spin_orbit_per_eV_per_atom": 0.37, "dimensions_of_bonding": 3, "is_polar": false, "nearest_neighbours_Å": {"Au–Al": 2.59, "Ca–Au": 3.1}, "neighbours": {"Ca": "8 Au at 3.10 to 3.49 Å, 7 Al at 3.22 to 3.61 Å and 3 Ca (1 at 3.59 and 2 at 3.76 Å)", "Au1": "3 Al (2 at 2.59 and 1 at 2.65 Å), 4 Au (2 at 2.91 and 2 at 3.21 Å) and 4 Ca (2 at 3.10 and 2 at 3.21 Å)", "Au2": "5 Al (2 at 2.63, 2 at 2.69 and 1 at 2.87 Å), 4 Ca (1 at 3.14, 2 at 3.20 and 1 at 3.49 Å) and 2 Au at 3.21 Å", "Al1": "6 Au (4 at 2.59 and 2 at 2.87 Å) and 6 Ca (4 at 3.42 and 2 at 3.52 Å) [icosahedron]", "Al2": "5 Au (2 at 2.63, 1 at 2.65 and 2 at 2.69 Å), 2 Al at 2.91 Å and 4 Ca (2 at 3.22 and 2 at 3.61 Å)"}, "lowest_mixture_of_other_formulas": [{"formula": "CaAu2Al2", "space_group": "P4/nmm", "share_of_atoms": 0.556, "formation_energy_eV_per_atom": -0.689, "structure_is_by_analogy": true}, {"formula": "CaAu2Al", "space_group": "Pnma", "share_of_atoms": 0.444, "formation_energy_eV_per_atom": -0.745, "structure_is_from": "our own calculations"}], "energy_above_that_mixture_meV_per_atom": 25}, "structure": {"cell": {"a": 5.814, "b": 15.727, "c": 7.678}, "sites": [["Ca", "8f", 0, 0.1044, 0.4049], ["Au", "8e", 0.25, 0.4387, 0.25], ["Au", "8f", 0, 0.1822, 0.0283], ["Al", "4a", 0, 0, 0], ["Al", "8e", 0.25, 0.2703, 0.25]], "relaxed_in": "r²SCAN", "before_relaxation": {"source": "a calculated one from the Alexandria database", "space_group": "Cmce", "cell": {"a": 5.897, "b": 15.838, "c": 7.716}, "sites": [["Ca", "8f", 0, 0.1049, 0.4057], ["Au", "8e", 0.25, 0.4406, 0.25], ["Au", "8f", 0, 0.1824, 0.0288], ["Al", "4a", 0, 0, 0], ["Al", "8e", 0.25, 0.2718, 0.25]]}}, "notes_on_the_results": {"notes": ["The relaxed crystal is itself among the listed phases, one from Alexandria.", "No lower state came from starting with parallel spins."]}, "run_times": {"relaxation_and_ground_state": ["The learned potential PET-MAD, first guess at the structure, which DFT may not use (18 atoms): 15 s on 4 vCPUs (AMD EPYC).", "Our DFT code, r²SCAN single point, 2 runs (18 atoms): 20 s (96 k-points, light settings) and 26 s (36 k-points, spin-polarised) on 4 vCPUs (AMD EPYC).", "Our DFT code, r²SCAN single point, 3 runs (18 atoms): from 11 s (96 k-points, spin-polarised, light settings) to 16 s (300 k-points) on 16 vCPUs (AMD EPYC), summing to 41 s.", "Our DFT code, r²SCAN relaxation (18 atoms, 120 k-points, 5 steps): 14 s on 16 vCPUs (AMD EPYC).", "Our DFT code, r²SCAN single point with band energies (18 atoms, 144 k-points, bands at 136 k-points): 29 s on 16 vCPUs (AMD EPYC).", "Our DFT code, r²SCAN single point with density of states (18 atoms, 48 k-points, 384-point k-mesh for the density of states): 14 s on 16 vCPUs (AMD EPYC).", "Our DFT code, r²SCAN+SOC single point with density of states (18 atoms, 48 k-points, 384-point k-mesh for the density of states): 54 s on 16 vCPUs (AMD EPYC).", "Together these used 45 vCPU-minutes."]}}